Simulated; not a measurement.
{"formula": "Ba3MgNb2O9", "space_group": "P-3m1", "property": "point defect", "of": {"defect": "interstitial H"}, "method": {"name": "r²SCAN supercell at one k-point, searched from several starting structures in PBEsol, corrected for its size, and set against HSE06's band edges", "program": "VASP 6.6.1, with our DFT code for the band edges and the permittivity, and pydefect 0.10.1 for the correction", "known_error": "This sort of defect wasn't checked systematically, but donors' levels deeper than 0.1 eV were 0.4 eV from measured ones on average, and anion vacancies' 0.6 eV; formation energies were 0.5 eV off for Schottky and Frenkel pairs, nearly all in halides, and a like calculation of neutral oxygen vacancies was 0.8 eV off."}, "notes": ["Charges from +1 to −1 were calculated, in a supercell of 90 atoms whose images lie 10.0 Å apart. There, at one mean-value k-point, away from Γ, VASP relaxed twelve defect structures with PBEsol, and then, with r²SCAN, the best at each charge that the defect held. A relaxation stops, often at its first step in the second functional, once it is predicted to gain under 4 meV more in the first or 8 meV in the second, and that gain is counted. One that runs out of steps may have up to 50 meV left. The size correction (after Kumagai and Oba) uses a static permittivity of 27 to 45 by axis.", "Only its likeliest places were calculated, so a lower one may have been missed. Only the nearest neighbours are listed, so longer bonds may be left out. In such a compound of Nb, HSE06's gap may be too wide as well as too narrow, and the levels' depths err with it. The edges' error also passes into the formation energies of charged states, and of those with a shallow or localised carrier.", "The remaining notes are on the crystal's structure and ground state.", "In a wide-gap oxide of Ti, V, Nb, Ta, Mo or W, the gap in r²SCAN is typically 0 to 15% below the measured edge of absorption, by our tests."], "values": {"host_band_gap_eV": 4.27, "stable_charges": [1, 0], "further_charges_may_be_stable": true, "transition_levels": [{"charges": "+1/0", "above_valence_band_eV": 3.8, "below_conduction_band_eV": 0.47, "kind": "electron localised at the defect"}], "formation_energy_with_fermi_level_at_valence_band_top_eV": {"+1": -1.66, "0": 2.14, "-1": 6.73}, "formation_energy_with_fermi_level_in_mid_gap_eV": 0.48, "growth_for_these_energies": {"favours_the_defect": "most", "chemical_potentials_from_elements_at_0_K_eV": {"H": -0.71}, "in_equilibrium_with": ["H₂ gas at 1000 K and 1 bar"]}, "unpaired_electrons": {"+1": 0, "0": 1}, "capture_of_a_carrier": {"charge_before": 0, "captures": "hole", "zero_phonon_line_eV": 3.8, "relaxation_energy_eV": 0.85, "mean_phonon_energy_meV": 78, "huang_rhys_factor": 11.0, "classical_barrier_to_nonradiative_capture_eV": 2.54, "emission_peak_if_radiative_eV": 2.94, "emission_width_at_300_K_eV": 0.64}}, "structure": {"cell": {"a": 5.785, "c": 7.1}, "sites": [["Ba", "1a", 0, 0, 0], ["Ba", "2d", "1/3", "2/3", 0.3331], ["Mg", "1b", 0, 0, 0.5], ["Nb", "2d", "1/3", "2/3", 0.8212], ["O", "3e", 0.5, 0, 0], ["O", "6i", 0.1718, 0.8282, 0.6745]], "relaxed_in": "r²SCAN", "starting_structure": "a measured one from the Crystallography Open Database"}, "ground_state": {"method": "r²SCAN", "program": "our DFT code", "energy_above_hull_meV_per_atom": 0, "magnetic_order": "none"}, "notes_on_the_results": {"notes": ["Aligned by the mean electrostatic potential, HSE06's valence-band top lies 0.74 eV below r²SCAN's, and its conduction-band bottom 0.30 eV above r²SCAN's, whose gap is 3.24 eV with the supercell's settings. Unless it is said below, a deep level stays put while those edges move, so its depth changes by that edge's shift.", "At the level (+1/0) the electron is localised on a single Nb (one with 6 O neighbours). Its energy is taken from the orbital that it fills, in the distorted cell with that orbital empty, since r²SCAN would spread it out, and moves with the conduction-band bottom from r²SCAN to HSE06. It isn't known whether the defect can turn negative, since no starting structure put a second electron into the first one's distortion.", "At a charge of +1, it has 1 O at 0.99 Å. At a charge of 0 the defect has the localised electron. 67% of its orbital is on one Nb, with 7% on one O nearby. The Nb's 6 bonds to O, of 1.93 to 2.19 Å, change by between −0.02 and +0.11 Å.", "At a charge of −1 it or the atoms near it can rearrange, but the best such structure that was found misses being stable by 0.32 eV where it comes nearest: it has 1 Nb at 1.67 Å, 2 O at 1.99 Å and 1 Ba at 2.18 Å.", "At a charge of 0 the defect can capture a hole from the valence-band top, which frees 3.80 eV. The atoms then move, by 1.7 amu^½ Å in mass-weighted distance, and give 0.85 eV to phonons, so the emission peaks at 2.94 eV. Of that relaxation, 0.32 eV is the correction for the cell's size, mostly for the ions' polarisation beyond it. The motion and its forces are only those within the cell. By the forces that set off that motion, the phonons' mean energy is 78 meV, and so the Huang–Rhys factor is 11. That makes the band 0.61 eV wide at half its height in the cold, and 0.64 eV at 300 K. The two states' parabolas cross 2.5 eV up, which is the classical barrier to capture without light. Any error in HSE06's gap passes into these energies. Stiff modes rule the phonons' mean energy, so the Huang–Rhys factor is a lower bound. The hole is taken from its band's edge, though by this method it first traps itself in this crystal, by 0.48 eV, which would lower the zero-phonon line by as much. In our tests in GaN, this method's emission peaks were 0.15 to 0.9 eV too low.", "H₂ is taken as no richer than at 1000 K and 1 bar, and all else is at 0 K. Steam and hydrogen's other gaseous compounds are counted only as solids at 0 K, so in a crystal that hydrogen reduces easily the true formation energy is higher. With the Fermi level less than 1.66 eV above the valence-band top its energy is below zero, so it would form until it had pushed the Fermi level back."]}, "run_times": {"this_property": ["Our DFT code, r²SCAN single point (15 atoms, 4×4×4 k-mesh): 8 s on 4 vCPUs (AMD EPYC).", "Our DFT code, HSE06 single point with band energies (15 atoms, 36 k-points, bands at 2 k-points): 39 s on 16 vCPUs (AMD EPYC).", "Our DFT code, r²SCAN single point with band energies (15 atoms, 100 k-points, bands at 4 k-points): 9 s on 4 vCPUs (AMD EPYC).", "Our DFT code, r²SCAN DFPT Γ-point phonons, permittivity and Born charges with their ground state (15 atoms, 4×4×4 k-mesh, further k-points of its own for the field's response): 44 s on 16 vCPUs (Intel Xeon).", "pydefect, finite-size charge corrections, 15 runs: 2 to 4 s each on 4 vCPUs, summing to 36 s.", "Its runs, timed or not, include those on the perfect crystal, and any on an element, but not those behind its hull of competing phases."]}}